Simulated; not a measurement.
{"subject": "Diffusion of one Re adatom on Si(100)-(2×1), with one H on each dimer atom", "series": ["Adatoms on Si(100)-(2×1), with one H on each dimer atom, in which the adatom changes"], "substrate": "The cell has H₂₄Si₅₆ and one adatom, in 10.87 × 10.87 Å at 90°, and is 25.8 Å high. The slab was cut from the bulk crystal, with 7 atomic layers and an H-capped back. The lowest 2 layers and their H are held. Its lattice constants are r²SCAN+rVV10's. This is the flat monohydride, whereas a wafer that was last cleaned in HF is rougher and richer in H. The clean slab was relaxed in each semilocal method, also from one random shake, which found nothing lower by over 0.02 eV.", "method": {"r²SCAN+rVV10": "Plane-wave PAW in the DFT code, with a cutoff of 510 eV (the middle of a smooth one), 2 × 2 k-points shifted off Γ, Gaussian smearing of 0.01 eV extrapolated to zero, and a dipole correction. Spin is collinear, with a free moment. Each site and saddle is converged to 0.03 eV/Å on DFT's own forces, and each saddle's DFT curvature along its path is negative or nearly zero, unless a doubt says otherwise. Forces had an SCF tolerance of 1e-6 eV an atom, which is looser than the default. Each energy had the default, and the program's search for lower electronic states.", "rev-vdW-DF2": "Converged in the same way in the same cell, with a cutoff of 510 eV. Its points began at r²SCAN+rVV10's, and it had no search of its own for other sites or paths.", "PBEsol": "Converged in the same way in the same cell, with a cutoff of 510 eV. Its points began at r²SCAN+rVV10's, and it had no search of its own for other sites or paths.", "HSE06+D3(BJ)": "Single points on r²SCAN+rVV10's structures, at 510 eV, with the search for lower electronic states. D3 has its published weights, under which its coefficients can jump along a path, so the barriers are HSE06's without it. Only each route's highest saddle was repeated.", "search": "The learned potential PET-MAD-S v1.6.0, corrected to this case's 182 r²SCAN+rVV10 points, proposed the structures. From 15 unlike places it found 40 sites and traced 206 paths between sites. Exchange with the surface's atoms isn't covered. Every energy here is DFT's, but which sites a saddle joins, and the stability of each point in other directions, rest on that corrected potential. Two uncorrected potentials also relaxed starts on and between the surface's caps. DFT tried 2 proposals of theirs, which gave no site under the lowest until then. Routes that stop at a minimum beneath the surface weren't sought.", "left_out": "The energies have no zero-point or thermal part, and no spin–orbit coupling. The cell is neutral, and the surface has no defects but those named."}, "known_errors": ["Against 87 measured barriers on flat faces, mostly of metals, r²SCAN+rVV10's median error is 26% (0.08 eV), more often too high than too low, which misses our mark of 20%. Between cases that share an adatom or a substrate and differ by over 0.1 eV, it has the right order in 169 of 186 pairs, with a mean error of 47% of the mean difference. The measurements have errors too, and those of different laboratories sometimes differ severalfold. Only 9 of them aren't on metals (Ge(001), Si(001), TiO2(110), graphene), and there the median error is 31% (0.09 eV), or 26% in PBEsol.", "Against 26 measured adsorption energies of metal atoms, nearly all on metals, r²SCAN+rVV10's median error is 26% (0.53 eV; always guessing the measured median gives 15%), and it binds too strongly in 21. That misses our mark of 10%.", "A harder search from other starts, begun on another potential, was made for 19 random cases of this sort (4 slower ones, on the less symmetric faces above all, had not ended, and may do worse). It changed 1 of 18 barriers by over 0.03 eV (+0.12 eV), and 3 more had a value in only one of the searches. Rearranged structures are only met by chance, and it met one over 0.1 eV below the usual search's lowest in 4 of those cases. In one its lowest site was 0.1 eV (3%) lower.", "Thicker or wider slabs of this sort weren't tried with an adatom."], "meanings": "An adsorption energy is from the clean slab and the free atom, and is negative where the atom binds. A barrier for hopping is the highest saddle on the lowest route that was found from the adatom's lowest site to a copy of it, less that site's energy. A structure counts as rearranged, and not as a site, if an atom of the slab has left its place, or if the adatom lies over 2 Å below where it would touch the slab from above (by covalent radii). Hydrogen isn't counted in that height, and at a site the hydrogens may have turned, and one may have left its atom, by up to 4.2 Å.", "doubts": ["Some of these results are doubtful; see the notes after them."], "energies_eV": {"barrier for hopping, in the easiest direction": {"r²SCAN+rVV10": 1.129, "rev-vdW-DF2": 0.833, "PBEsol": 1.182, "HSE06": 1.193}, "barrier for hopping, in any other direction": {"r²SCAN+rVV10": 2.122, "PBEsol": 2.576, "HSE06": 1.96}, "adsorption energy": {"r²SCAN+rVV10": -4.243, "rev-vdW-DF2": -4.363, "PBEsol": -5.45, "HSE06+D3(BJ)": -3.803}, "adsorption energy in the rearranged structure": {"r²SCAN+rVV10": -5.018}}, "not_found": ["rev-vdW-DF2 lacks a value where it didn't converge on such a point near the leading method's."], "agreement_between_methods": ["The barrier for hopping spans 0.360 eV among these 4 methods, or 33% of their mean size.", "The adsorption energy spans 1.647 eV among these 4 methods, or 37% of their mean size.", "They agree on the sign of each energy that more than one of them gives."], "routes_in_r²SCAN+rVV10": {"barrier for hopping, in the easiest direction": "The route runs along the dimer rows. On the corrected potential the route has 6 moves, of 0.2, 0.1, 3.4, 0.1, 0.2 and 0.0 Å, and advances by (-2.7, -2.7) Å. A move of under 0.3 Å is the surface's own rearrangement, such as a dimer's flip.", "barrier for hopping, in any other direction": "The route runs across the dimer rows. On the corrected potential the route has 7 moves, of 0.1, 0.2, 2.8, 1.6, 2.8, 0.2 and 0.1 Å, and advances by (-5.5, 5.4) Å. A move of under 0.3 Å is the surface's own rearrangement, such as a dimer's flip."}, "sites_and_saddles_in_r²SCAN+rVV10": {"lowest site": {"nearest_neighbours_A": "1 H at 1.68, 1 Si at 2.29, 1 Si at 2.32, 1 Si at 2.37, 1 Si at 2.42, 2 Si at 2.56, 1 Si at 2.65", "height_over_the_clean_slab's_outermost_atom_A": -1.48, "most_displaced_atom_of_the_slab": "H, by 2.77 Å, with its neighbours 1 Re at 1.68 Å", "adatom's_Bader_charge_e": -0.83, "adatom's_Hirshfeld_moment_muB": 0.13, "cell's_moment_muB": 1.0, "highest_filled_and_lowest_empty_level_at_the_sampled_k_points_from_the_vacuum_eV": {"r²SCAN+rVV10": [-4.94, -4.29], "HSE06+D3(BJ)": [-5.1, -4.12]}, "atoms_around_the_adatom_A": "Re 0.00 0.00 0.00; H -0.02 0.20 1.66; Si 1.52 -1.18 -1.24; Si -1.54 1.21 -1.23; Si -0.84 -2.17 0.43; Si 0.79 2.25 0.45; Si 2.49 0.52 0.29; Si -2.51 -0.43 0.26; Si 0.00 0.04 -2.65; H 0.75 2.85 1.81; H 3.17 -0.02 1.50; H -3.18 0.12 1.47"}, "saddle of the hop in the easiest direction": {"energy_over_the_lowest_site_eV": 1.129, "nearest_neighbours_A": "1 H at 1.66, 1 Si at 2.24, 1 Si at 2.32, 1 Si at 2.43", "height_over_the_clean_slab's_outermost_atom_A": -1.33, "most_displaced_atom_of_the_slab": "H, by 2.31 Å, with its neighbours 1 Re at 1.66 Å", "adatom's_Bader_charge_e": -0.84, "adatom's_Hirshfeld_moment_muB": 0.46, "cell's_moment_muB": 1.0, "highest_filled_and_lowest_empty_level_at_the_sampled_k_points_from_the_vacuum_eV": {"r²SCAN+rVV10": [-4.96, -4.38], "HSE06+D3(BJ)": [-5.16, -4.2]}, "adatom's_rough_share_of_the_motion_along_the_path": 0.39, "atoms_around_the_adatom_A": "Re 0.00 0.00 0.00; H 0.14 0.83 1.43; Si 0.18 -2.09 0.79; Si 1.72 -0.23 -1.54; Si -2.30 0.77 0.07; Si 2.23 1.56 0.08; Si 0.13 1.08 -2.71; Si -1.18 2.41 -1.22; Si -1.15 -2.76 -1.17; Si 0.63 3.36 -0.04; H 2.87 1.33 1.41; H -2.96 1.35 1.28; H 0.27 3.73 1.36; Si -2.49 -1.56 -2.71; Si -3.87 -0.29 -1.30"}, "saddle of the hop in another direction": {"energy_over_the_lowest_site_eV": 2.122, "nearest_neighbours_A": "1 H at 1.88, 1 Si at 2.32, 1 Si at 2.37, 1 Si at 2.39", "height_over_the_clean_slab's_outermost_atom_A": -0.49, "most_displaced_atom_of_the_slab": "H, by 1.57 Å, with its neighbours 1 Si at 1.50 Å", "adatom's_Bader_charge_e": -0.44, "adatom's_Hirshfeld_moment_muB": 1.91, "cell's_moment_muB": 3.0, "highest_filled_and_lowest_empty_level_at_the_sampled_k_points_from_the_vacuum_eV": {"r²SCAN+rVV10": [-4.46, -3.87], "HSE06+D3(BJ)": [-4.65, -3.58]}, "adatom's_rough_share_of_the_motion_along_the_path": 0.51, "atoms_around_the_adatom_A": "Re 0.00 0.00 0.00; H 0.77 1.65 0.48; Si -0.48 0.68 -2.16; Si -1.72 -1.59 -0.37; Si 1.46 1.58 -1.03; Si 0.31 -2.88 -0.74; Si 3.04 -0.20 -0.89; H -2.30 -2.24 0.85; Si 2.01 -1.94 -2.09; H 3.46 -0.55 0.50; H 0.85 -3.48 0.51; Si 0.74 -0.68 -3.62"}, "other site 1": {"energy_over_the_lowest_site_eV": 0.067, "nearest_neighbours_A": "1 H at 1.68, 1 Si at 2.28, 1 Si at 2.36, 1 Si at 2.38, 1 Si at 2.40, 2 Si at 2.56, 1 Si at 2.63", "height_over_the_clean_slab's_outermost_atom_A": -1.47, "most_displaced_atom_of_the_slab": "H, by 2.70 Å, with its neighbours 1 Re at 1.68 Å", "adatom's_Bader_charge_e": -0.7, "adatom's_Hirshfeld_moment_muB": 0.25, "cell's_moment_muB": 1.0, "highest_filled_and_lowest_empty_level_at_the_sampled_k_points_from_the_vacuum_eV": {"r²SCAN+rVV10": [-4.76, -4.41]}, "atoms_around_the_adatom_A": "Re 0.00 0.00 0.00; H -0.17 0.12 1.66; Si 1.61 -0.92 -1.34; Si -1.44 1.51 -1.12; Si -0.90 -2.15 0.50; Si 2.18 0.92 0.42; Si -2.53 -0.36 0.25; Si 0.35 2.52 0.28; Si -0.12 0.14 -2.63; H -0.98 -2.77 1.85; H -3.17 0.22 1.46; H -0.05 3.14 1.57"}, "other site 2": {"energy_over_the_lowest_site_eV": 0.094, "nearest_neighbours_A": "2 Si at 2.28, 2 Si at 2.41, 3 Si at 2.57", "height_over_the_clean_slab's_outermost_atom_A": -1.55, "most_displaced_atom_of_the_slab": "H, by 0.78 Å", "adatom's_Bader_charge_e": -1.07, "adatom's_Hirshfeld_moment_muB": 0.6, "cell's_moment_muB": 1.0, "highest_filled_and_lowest_empty_level_at_the_sampled_k_points_from_the_vacuum_eV": {"r²SCAN+rVV10": [-4.89, -4.12]}, "atoms_around_the_adatom_A": "Re 0.00 0.00 0.00; Si -1.54 1.19 -1.18; Si 1.54 -1.19 -1.18; Si 0.80 2.21 0.53; Si -0.80 -2.21 0.53; Si -2.49 -0.50 0.36; Si 2.49 0.50 0.36; Si 0.00 0.00 -2.57; H -0.78 -2.79 1.91; H 0.79 2.79 1.91; H -3.16 0.06 1.57; H 3.16 -0.07 1.57"}, "other site 3": {"energy_over_the_lowest_site_eV": 0.25, "nearest_neighbours_A": "1 Si at 2.26, 4 Si at 2.48, 2 Si at 2.50", "height_over_the_clean_slab's_outermost_atom_A": -1.71, "most_displaced_atom_of_the_slab": "Si, by 0.84 Å", "adatom's_Bader_charge_e": -1.07, "adatom's_Hirshfeld_moment_muB": 0.32, "cell's_moment_muB": 1.0, "highest_filled_and_lowest_empty_level_at_the_sampled_k_points_from_the_vacuum_eV": {"r²SCAN+rVV10": [-5.02, -4.5]}, "atoms_around_the_adatom_A": "Re 0.00 0.00 0.00; Si -0.01 0.00 -2.26; Si 2.42 0.31 0.43; Si 0.31 2.42 0.43; Si -0.33 -2.42 0.43; Si -2.42 -0.33 0.43; Si 1.74 -1.75 -0.38; Si -1.75 1.74 -0.38; H -2.80 -0.47 1.87; H -0.47 -2.80 1.87; H 0.44 2.81 1.87; H 2.81 0.44 1.87; Si 1.33 1.33 -3.66; Si -1.34 -1.34 -3.66"}, "rearranged structure": {"energy_over_the_lowest_site_eV": -0.776, "place": "beneath the surface", "nearest_neighbours_A": "2 Si at 2.35, 1 Si at 2.36, 1 Si at 2.37, 1 Si at 2.65, 3 Si at 2.68, 1 Si at 2.69", "height_over_the_clean_slab's_outermost_atom_A": -2.82, "most_displaced_atom_of_the_slab": "Si, by 0.53 Å", "adatom's_Bader_charge_e": -0.99, "adatom's_Hirshfeld_moment_muB": 0.2, "cell's_moment_muB": 1.0, "highest_filled_and_lowest_empty_level_at_the_sampled_k_points_from_the_vacuum_eV": {"r²SCAN+rVV10": [-4.1, -3.87]}, "atoms_around_the_adatom_A": "Re 0.00 0.00 0.00; Si 1.39 1.39 -1.29; Si -1.39 -1.39 -1.29; Si -1.19 1.19 1.67; Si 1.19 -1.19 1.67; Si 0.00 0.00 -2.65; Si -0.02 2.67 0.31; Si -2.67 0.02 0.31; Si 2.67 -0.02 0.31; Si 0.02 -2.67 0.31; H -1.20 1.18 3.16; H 1.20 -1.19 3.16"}}, "clean_surface": {"band_edges_on_a_Γ_centred_2x2_mesh_from_the_vacuum_eV": {"r²SCAN+rVV10": [-5.19, -3.77], "HSE06+D3(BJ)": [-5.43, -3.59]}, "the_same_at_the_k_points_of_the_adatom's_runs,_which_can_miss_the_edges": {"r²SCAN+rVV10": [-5.24, -3.56], "HSE06+D3(BJ)": [-5.49, -3.37]}}, "free_atom": {"moment_muB": {"r²SCAN+rVV10": 5.0, "rev-vdW-DF2": 5.0, "PBEsol": 5.0, "HSE06+D3(BJ)": 5.0}}, "notes_on_the_results": {"doubts": ["The search in r²SCAN+rVV10 ended with a site or path that DFT hadn't converged and that might change a barrier.", "The search in r²SCAN+rVV10 stopped at its limit of paths or time, with rival routes untraced, so a barrier may be too high, and the direction that is called the easiest is only the easiest that was found.", "The search met a structure in which the atom has gone beneath the surface, or displaced or reacted with its atoms, and which is 0.78 eV lower in r²SCAN+rVV10. So any barriers are those of a metastable adatom, and the barrier to that structure, which wasn't calculated, may be lower.", "In r²SCAN+rVV10 a path between sites that is lower than the hop leads down into a rearranged structure, on the corrected potential. It wasn't counted as a hop, so the atom may well sink or react before it hops, and no rates are given.", "At the lowest site the atom lies within the top layers, with six or more of their atoms around it, so it is no ordinary adatom.", "At the lowest site one Si–H bond has gone from 1.49 to 2.79 Å, with that H 1.68 Å from the adatom. So the adsorption energy includes a partial or whole reaction with the surface, and a hop may break and remake such bonds. Routes on which the atom carries that H away weren't counted, and may be far easier.", "In r²SCAN+rVV10, PBEsol and HSE06+D3(BJ) the spin differs between a site and its saddle. The barrier assumes that it changes freely, and a crossing of the two states elsewhere on the path could lie higher."]}, "run_times": ["r²SCAN+rVV10 relaxation of a clean slab (80 atoms): 49 s on 16 vCPUs (AMD EPYC).", "search for sites and paths on the learned potential PET-MAD-S v1.6.0 (81 atoms): 5,321 s on 8 vCPUs (AMD EPYC).", "r²SCAN+rVV10 single points that steer the search in the DFT code, 62 runs (81 atoms): 11 to 29 s each on one H100.", "search for sites and paths on the learned potential PET-MAD-S v1.6.0, corrected to the DFT points so far, 11 runs (81 atoms): 2,958 to 20,428 s each on 16 vCPUs (AMD EPYC, Intel Xeon).", "r²SCAN+rVV10 points that settle a minimum, and its search for lower states, in the DFT code, 8 runs (81 atoms): 33 to 71 s each on one H100.", "r²SCAN+rVV10 points that settle a saddle, and its search for lower states, in the DFT code, 5 runs (81 atoms): 37 to 83 s each on one H100.", "search for sites between the caps, on the learned potential PET-MAD-S v1.6.0 (81 atoms): 105 s on 16 vCPUs (Intel Xeon).", "search for sites between the caps, on the learned potential PET-OMat-S v1.0.0 (81 atoms): 94 s on 16 vCPUs (Intel Xeon).", "r²SCAN+rVV10 single point of a clean slab, with the search for lower states, in the DFT code (80 atoms): 44 s on 16 vCPUs (AMD EPYC).", "r²SCAN+rVV10 states of a free atom in the DFT code (1 atoms): 32 s on 8 vCPUs (AMD EPYC).", "r²SCAN+rVV10 single point of a clean slab, for its band edges, in the DFT code (80 atoms): 6 s on one H200.", "r²SCAN+rVV10 single points for the adatom's vibrations in the DFT code, 2 runs (81 atoms): 22 to 23 s each on one H100.", "rev-vdW-DF2 relaxation of a clean slab, 2 runs (80 atoms): 25 to 51 s each on 16 vCPUs (AMD EPYC).", "rev-vdW-DF2 single point of a clean slab, with the search for lower states, in the DFT code (80 atoms): 38 s on 16 vCPUs (AMD EPYC).", "rev-vdW-DF2 states of a free atom in the DFT code (1 atoms): 25 s on 8 vCPUs (AMD EPYC).", "rev-vdW-DF2 points that settle a saddle, and its search for lower states, in the DFT code, 2 runs (81 atoms): 48 to 91 s each on one H100.", "rev-vdW-DF2 points that settle a minimum, and its search for lower states, in the DFT code, 3 runs (81 atoms): 37 s each on one H100.", "PBEsol relaxation of a clean slab, 2 runs (80 atoms): 16 to 35 s each on 16 vCPUs (AMD EPYC).", "PBEsol single point of a clean slab, with the search for lower states, in the DFT code (80 atoms): 31 s on 16 vCPUs (AMD EPYC).", "PBEsol states of a free atom in the DFT code (1 atoms): 14 s on 8 vCPUs (AMD EPYC).", "PBEsol points that settle a saddle, and its search for lower states, in the DFT code, 2 runs (81 atoms): 80 to 90 s each on one H100.", "PBEsol points that settle a minimum, and its search for lower states, in the DFT code, 3 runs (81 atoms): 30 to 75 s each on one H100.", "HSE06+D3(BJ) single point of a clean slab, with the search for lower states, in the DFT code (80 atoms): 23 s on one H200.", "HSE06+D3(BJ) states of a free atom in the DFT code (1 atoms): 29 s on 8 vCPUs (AMD EPYC).", "HSE06+D3(BJ) single point of a clean slab, for its band edges, in the DFT code (80 atoms): 9 s on one H200.", "HSE06+D3(BJ) single points, with the search for lower states, in the DFT code (81 atoms): 71 s on one H100."]}